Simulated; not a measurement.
{"material": "amorphous AlBO₃ on InGaP₂", "family": "amorphous insulators on silicon, germanium and other cubic channels", "design": {"channel": "InGaP2", "host": "B", "guest": "Al", "share": 0.5, "nitrogen": 0}, "what": "one periodic stack of amorphous AlBO₃ and InGaP₂(001), with two interfaces", "formula": "Al32Ga24In24B32O108P40", "method": "A stack is periodic, with two abrupt interfaces on InGaP₂(001), and has no native oxide, interlayer, hydrogen or fixed charge. Both of the channel's faces end in Ga and In. The insulator has just enough extra anions to take the electrons of the faces' cut bonds. The channel is an unstrained, ordered cell of eight atoms, and not a random alloy. The insulator was melted and quenched between the faces by the learned potential PET-MAD, with every mass set to 25 u, under restraints that keep the channel whole, its back bonds free of anions, the anions apart and the film unpolarised. Then r²SCAN relaxed it for up to about eight steps at one k-point, with the channel's inner planes held, and lined up the two sides by the potentials at their atoms. The insulator's edges are medians over 6 cells of the glass alone, which PET-MAD quenched and r²SCAN relaxed. They are from PBE0 with 1/ε∞ of exact exchange, in one snapshot of PET-MAD's zero-point and 300 K vibrations. The channel's edges are HSE06's at r²SCAN's lattice, with the valence edge raised as spin–orbit coupling raises r²SCAN's. The code is our DFT code, but for the channel's lattice and spin–orbit shift and the glass's ε∞, which are VASP's.", "check_against_measurements": {"summary": "This method failed its check, against internal photoemission from one group on 12 channels and photoemission from seven groups on silicon. Between channels, a change in the insulator's conduction edge over the channel's valence edge was 0.68 eV off (root mean square), where 0.5 was allowed and predicting no change gives 0.70. A change of insulator was 0.69 eV off for electrons, against 0.64, and 0.87 for holes, against 0.92. Without silica, both were about twice as far off as predicting no change. Against internal photoemission, the conduction edges of insulators other than silica lay 0.5 eV too low on silicon, on average, and 0.5 eV too high on germanium. Barriers for holes were 0.7 eV too high on average, and Al₂O₃'s and HfO₂'s on silicon 0.9 to 2.3 eV too high. Nine of the alloy channels weren't compared, SiGe among them. The channel's gap, which the barrier for electrons subtracts, is unchecked, as are the density, the permittivity and the bonds.", "properties": {}}, "caveats": ["The potential feels no long-range field, and it sets where the ions near the interface end up, and so the interface's dipole. Melting eight pairs again in r²SCAN moved their mean barriers by up to 0.7 eV, and the standard errors leave that out.", "A stack has a gap if r²SCAN gives it over 0.3 eV at its one k-point. The others are averaged in, and the mean is unsound if they are the majority.", "By our own rule, a cell is partly crystallised if its cations' strongest Bragg peak is over half a perfect crystal's. Glassy ones have 0.15 to 0.4 of it, and some lie between.", "The hybrid's gaps of these glasses can miss those of real films by about 2 eV either way. Silica's is 9.9 eV against a measured 8.9 (Afanas'ev and Stesmans, 2000)."], "this_stack": {"electron_barrier_ev": 3.332, "hole_barrier_ev": 3.415, "r2scan_gap_at_one_k_point_ev": 1.993}, "mean_of_all_stacks": {"electron_barrier_ev": 3.414, "hole_barrier_ev": 3.325, "percent_with_a_gap": 100.0}, "partly_crystallised": false, "strongest_bragg_peak_of_the_cations": 0.153, "mean_atom_of_the_channel_faces": {"bonds_to_insulator_anions": 2.562, "bonds_to_insulator_cations": 0.125, "bonds_along_the_face": 0.0, "share_with_under_four_bonds": 0.0}, "largest_force_left_ev_angstrom": 0.509, "quench_ps": 14.1, "structure_from_learned_potential": {"lattice_angstrom": [[11.355, 0.0, 0.0], [0.0, 11.355, 0.0], [0.0, 0.0, 33.553]], "sites_fractional": [["Ga", 0.0081, 0.0284, 0.4136], ["In", 0.2357, 0.2543, 0.4368], ["Ga", 0.9954, 0.5007, 0.4226], ["In", 0.2151, 0.7699, 0.427], ["Ga", 0.5357, 0.0478, 0.424], ["In", 0.7565, 0.2781, 0.42], ["Ga", 0.5413, 0.5355, 0.4212], ["In", 0.7503, 0.7605, 0.405], ["P", 0.1263, 0.3764, 0.3826], ["P", 0.3909, 0.148, 0.3866], ["P", 0.1108, 0.8847, 0.3759], ["P", 0.388, 0.6458, 0.3872], ["P", 0.6129, 0.3859, 0.3783], ["P", 0.8873, 0.1463, 0.3762], ["P", 0.6056, 0.8959, 0.379], ["P", 0.9004, 0.6295, 0.3757], ["Ga", 0.0118, 0.2602, 0.3374], ["In", 0.2635, 0.0126, 0.34], ["Ga", 0.0065, 0.7542, 0.3344], ["In", 0.2614, 0.5072, 0.3418], ["Ga", 0.5008, 0.2552, 0.3381], ["In", 0.7573, 0.0096, 0.3374], ["Ga", 0.497, 0.7536, 0.3387], ["In", 0.7557, 0.5037, 0.3368], ["P", 0.1144, 0.125, 0.2961], ["P", 0.3856, 0.375, 0.2961], ["P", 0.1144, 0.625, 0.2961], ["P", 0.3856, 0.875, 0.2961], ["P", 0.6144, 0.125, 0.2961], ["P", 0.8856, 0.375, 0.2961], ["P", 0.6144, 0.625, 0.2961], ["P", 0.8856, 0.875, 0.2961], ["Ga", 0.0, 0.0, 0.2538], ["In", 0.25, 0.25, 0.2538], ["Ga", 0.0, 0.5, 0.2538], ["In", 0.25, 0.75, 0.2538], ["Ga", 0.5, 0.0, 0.2538], ["In", 0.75, 0.25, 0.2538], ["Ga", 0.5, 0.5, 0.2538], ["In", 0.75, 0.75, 0.2538], ["P", 0.1144, 0.375, 0.2115], ["P", 0.3856, 0.125, 0.2115], ["P", 0.1144, 0.875, 0.2115], ["P", 0.3856, 0.625, 0.2115], ["P", 0.6144, 0.375, 0.2115], ["P", 0.8856, 0.125, 0.2115], ["P", 0.6144, 0.875, 0.2115], ["P", 0.8856, 0.625, 0.2115], ["Ga", 0.0, 0.25, 0.1692], ["In", 0.25, 0.0, 0.1692], ["Ga", 0.0, 0.75, 0.1692], ["In", 0.25, 0.5, 0.1692], ["Ga", 0.5, 0.25, 0.1692], ["In", 0.75, 0.0, 0.1692], ["Ga", 0.5, 0.75, 0.1692], ["In", 0.75, 0.5, 0.1692], ["P", 0.1144, 0.125, 0.1269], ["P", 0.3856, 0.375, 0.1269], ["P", 0.1144, 0.625, 0.1269], ["P", 0.3856, 0.875, 0.1269], ["P", 0.6144, 0.125, 0.1269], ["P", 0.8856, 0.375, 0.1269], ["P", 0.6144, 0.625, 0.1269], ["P", 0.8856, 0.875, 0.1269], ["Ga", 0.0021, 0.9945, 0.0862], ["In", 0.2546, 0.245, 0.0828], ["Ga", 0.9957, 0.5022, 0.0856], ["In", 0.2447, 0.7543, 0.084], ["Ga", 0.4897, 0.0097, 0.0837], ["In", 0.7435, 0.2586, 0.0824], ["Ga", 0.4981, 0.5005, 0.0859], ["In", 0.7605, 0.7414, 0.0838], ["P", 0.1183, 0.3824, 0.0456], ["P", 0.3813, 0.1243, 0.0361], ["P", 0.0998, 0.8661, 0.0393], ["P", 0.3853, 0.6246, 0.0441], ["P", 0.5923, 0.3782, 0.0392], ["P", 0.8923, 0.1249, 0.0465], ["P", 0.6168, 0.8806, 0.046], ["P", 0.8678, 0.5944, 0.0413], ["Ga", 0.0026, 0.2554, 0.0062], ["In", 0.2289, 0.0015, 0.997], ["Ga", 0.0036, 0.6976, 0.0048], ["In", 0.2569, 0.4975, 0.0006], ["Ga", 0.4656, 0.3083, 0.9837], ["In", 0.7559, 0.0021, 0.0069], ["Ga", 0.4975, 0.7587, 0.0074], ["In", 0.6496, 0.5103, 0.983], ["O", 0.673, 0.7959, 0.6273], ["O", 0.9294, 0.7381, 0.9565], ["O", 0.9036, 0.5271, 0.473], ["O", 0.1861, 0.7686, 0.5397], ["B", 0.2386, 0.0808, 0.6218], ["O", 0.4218, 0.8441, 0.6936], ["O", 0.3868, 0.8515, 0.9806], ["O", 0.4427, 0.2818, 0.7592], ["B", 0.8806, 0.3951, 0.4777], ["Al", 0.3866, 0.5002, 0.4985], ["Al", 0.8091, 0.9622, 0.5448], ["O", 0.1105, 0.4245, 0.7375], ["B", 0.1122, 0.4499, 0.78], ["O", 0.9241, 0.5513, 0.8852], ["Al", 0.0869, 0.5556, 0.7069], ["O", 0.3032, 0.1577, 0.4898], ["O", 0.9568, 0.8339, 0.8847], ["B", 0.5582, 0.8228, 0.6235], ["O", 0.3672, 0.5655, 0.6325], ["Al", 0.4682, 0.3133, 0.7101], ["Al", 0.5883, 0.7345, 0.9203], ["O", 0.6617, 0.6418, 0.7756], ["Al", 0.6217, 0.3988, 0.5077], ["B", 0.4665, 0.6345, 0.6369], ["O", 0.9514, 0.2962, 0.7789], ["Al", 0.9071, 0.2203, 0.5378], ["Al", 0.7358, 0.343, 0.7171], ["O", 0.2033, 0.4812, 0.6072], ["O", 0.2806, 0.559, 0.9374], ["B", 0.5833, 0.1567, 0.673], ["O", 0.746, 0.3736, 0.4768], ["Al", 0.066, 0.8515, 0.5275], ["B", 0.7831, 0.6654, 0.7951], ["O", 0.7403, 0.1213, 0.9549], ["B", 0.4135, 0.8967, 0.9434], ["Al", 0.4526, 0.1523, 0.5104], ["Al", 0.9838, 0.2286, 0.8257], ["Al", 0.8546, 0.6348, 0.9229], ["O", 0.5365, 0.4391, 0.8217], ["Al", 0.1961, 0.2642, 0.9439], ["O", 0.5531, 0.2007, 0.9563], ["O", 0.1498, 0.8593, 0.7169], ["B", 0.0682, 0.0783, 0.7394], ["O", 0.6972, 0.736, 0.7136], ["B", 0.6221, 0.7103, 0.7426], ["Al", 0.3488, 0.4549, 0.5903], ["O", 0.4701, 0.74, 0.6188], ["O", 0.1289, 0.6243, 0.9762], ["Al", 0.848, 0.7008, 0.7054], ["O", 0.1095, 0.0617, 0.7781], ["O", 0.491, 0.4506, 0.9538], ["O", 0.2603, 0.44, 0.4714], ["O", 0.1229, 0.0043, 0.5253], ["O", 0.7926, 0.2646, 0.569], ["O", 0.7677, 0.9728, 0.8657], ["O", 0.9142, 0.3621, 0.9166], ["O", 0.3205, 0.9752, 0.9309], ["B", 0.7707, 0.3691, 0.5846], ["O", 0.0316, 0.1639, 0.5607], ["B", 0.7318, 0.692, 0.6219], ["Al", 0.8405, 0.4936, 0.6602], ["B", 0.5867, 0.5079, 0.6832], ["O", 0.8839, 0.3412, 0.9861], ["Al", 0.4255, 0.973, 0.6677], ["B", 0.7006, 0.5625, 0.5563], ["O", 0.8803, 0.3357, 0.699], ["O", 0.726, 0.9999, 0.5834], ["O", 0.3046, 0.3254, 0.9734], ["B", 0.9239, 0.4318, 0.8843], ["O", 0.8467, 0.0933, 0.5127], ["O", 0.8807, 0.1131, 0.901], ["Al", 0.2125, 0.0295, 0.4832], ["O", 0.492, 0.0301, 0.4762], ["O", 0.3732, 0.4365, 0.8696], ["B", 0.1856, 0.1368, 0.7963], ["Al", 0.4174, 0.5224, 0.9134], ["O", 0.5101, 0.8701, 0.9228], ["O", 0.8729, 0.9725, 0.9544], ["O", 0.2718, 0.8858, 0.4722], ["Al", 0.5423, 0.9361, 0.5166], ["O", 0.6016, 0.6888, 0.9718], ["O", 0.1395, 0.6888, 0.9067], ["O", 0.5079, 0.0594, 0.5504], ["O", 0.6957, 0.9296, 0.5043], ["O", 0.3062, 0.7346, 0.7399], ["O", 0.7879, 0.5451, 0.8163], ["O", 0.1225, 0.928, 0.9429], ["O", 0.9323, 0.368, 0.8474], ["B", 0.8449, 0.0628, 0.8643], ["Al", 0.9779, 0.8712, 0.9352], ["O", 0.0121, 0.5152, 0.7907], ["B", 0.377, 0.2382, 0.7874], ["B", 0.3486, 0.2665, 0.635], ["O", 0.7414, 0.7357, 0.9039], ["O", 0.8869, 0.9498, 0.4467], ["Al", 0.0133, 0.672, 0.784], ["O", 0.3813, 0.2893, 0.8263], ["Al", 0.7694, 0.0317, 0.4732], ["B", 0.2135, 0.9327, 0.9146], ["O", 0.5659, 0.5876, 0.6533], ["O", 0.5056, 0.7299, 0.7457], ["O", 0.5056, 0.6317, 0.8963], ["Al", 0.3125, 0.7807, 0.5126], ["B", 0.8396, 0.3824, 0.9498], ["O", 0.8046, 0.5152, 0.9516], ["B", 0.6676, 0.2248, 0.9504], ["O", 0.0863, 0.1813, 0.7206], ["O", 0.821, 0.424, 0.6152], ["B", 0.24, 0.5468, 0.6379], ["O", 0.1928, 0.4189, 0.8063], ["O", 0.6854, 0.1108, 0.4388], ["O", 0.6181, 0.2524, 0.6997], ["O", 0.8351, 0.7585, 0.4638], ["O", 0.5244, 0.2826, 0.5097], ["Al", 0.7783, 0.6159, 0.476], ["O", 0.7038, 0.4724, 0.6876], ["O", 0.2983, 0.1479, 0.7833], ["O", 0.6772, 0.6164, 0.4349], ["O", 0.683, 0.439, 0.5605], ["O", 0.1124, 0.6682, 0.7423], ["Al", 0.0023, 0.3021, 0.7289], ["O", 0.7373, 0.3899, 0.7676], ["O", 0.1093, 0.172, 0.9723], ["O", 0.3685, 0.2728, 0.6746], ["O", 0.5207, 0.9384, 0.6241], ["O", 0.0367, 0.8249, 0.474], ["O", 0.4123, 0.3303, 0.608], ["O", 0.8087, 0.6508, 0.6493], ["B", 0.9235, 0.8406, 0.4645], ["B", 0.0295, 0.8846, 0.7117], ["B", 0.1802, 0.6296, 0.9377], ["O", 0.1334, 0.5954, 0.4425], ["O", 0.7158, 0.3304, 0.9433], ["O", 0.4064, 0.5068, 0.5474], ["O", 0.506, 0.4633, 0.7078], ["Al", 0.2364, 0.3352, 0.8493], ["Al", 0.6515, 0.495, 0.7949], ["O", 0.7208, 0.6401, 0.5848], ["B", 0.2222, 0.5541, 0.4653], ["O", 0.9531, 0.8071, 0.6973], ["O", 0.184, 0.3057, 0.8963], ["B", 0.8341, 0.0719, 0.9347], ["O", 0.2599, 0.1987, 0.6184], ["O", 0.6062, 0.1657, 0.6339], ["O", 0.5151, 0.0764, 0.691], ["O", 0.2927, 0.0111, 0.648], ["O", 0.5167, 0.4811, 0.4726], ["O", 0.4564, 0.8142, 0.5221], ["B", 0.4418, 0.3957, 0.8388], ["O", 0.7894, 0.7594, 0.8203], ["O", 0.3042, 0.6352, 0.4821], ["B", 0.1055, 0.0744, 0.5615], ["O", 0.8711, 0.6757, 0.7624], ["O", 0.1996, 0.901, 0.8771], ["B", 0.4123, 0.7754, 0.7253], ["O", 0.1294, 0.0915, 0.4432], ["O", 0.9972, 0.9953, 0.7226], ["O", 0.9392, 0.3397, 0.5079], ["O", 0.6911, 0.5899, 0.5169], ["B", 0.1935, 0.7596, 0.7323], ["Al", 0.8792, 0.4279, 0.7993], ["Al", 0.5954, 0.0574, 0.5973], ["O", 0.9239, 0.8653, 0.5436], ["O", 0.1877, 0.5828, 0.6708], ["Al", 0.1008, 0.7843, 0.8673], ["O", 0.9384, 0.5598, 0.6952], ["O", 0.9189, 0.3561, 0.4366], ["O", 0.166, 0.0308, 0.593], ["Al", 0.8073, 0.826, 0.8648], ["O", 0.1424, 0.2071, 0.8272], ["O", 0.894, 0.1099, 0.8317], ["O", 0.0837, 0.7467, 0.8193]]}, "structure_after_r2scan": {"lattice_angstrom": [[11.355, 0.0, 0.0], [0.0, 11.355, 0.0], [0.0, 0.0, 33.553]], "sites_fractional": [["Ga", 0.0068, 0.0179, 0.4129], ["In", 0.2347, 0.2401, 0.4369], ["Ga", 0.9931, 0.4909, 0.4243], ["In", 0.2154, 0.7579, 0.4287], ["Ga", 0.5334, 0.0315, 0.4274], ["In", 0.7526, 0.265, 0.4189], ["Ga", 0.5423, 0.5276, 0.4272], ["In", 0.7469, 0.7481, 0.4086], ["P", 0.1253, 0.3692, 0.3838], ["P", 0.392, 0.1394, 0.3885], ["P", 0.1117, 0.8745, 0.3768], ["P", 0.3889, 0.6394, 0.39], ["P", 0.608, 0.3822, 0.3805], ["P", 0.8867, 0.1377, 0.3756], ["P", 0.6056, 0.8852, 0.3805], ["P", 0.8982, 0.6228, 0.3769], ["Ga", 0.0098, 0.2577, 0.3375], ["In", 0.2606, 0.0087, 0.3408], ["Ga", 0.0021, 0.7499, 0.3349], ["In", 0.2592, 0.5034, 0.343], ["Ga", 0.4976, 0.2519, 0.339], ["In", 0.7519, 0.0026, 0.3379], ["Ga", 0.4948, 0.7491, 0.3395], ["In", 0.7514, 0.4993, 0.3378], ["P", 0.1144, 0.125, 0.2961], ["P", 0.3856, 0.375, 0.2961], ["P", 0.1144, 0.625, 0.2961], ["P", 0.3856, 0.875, 0.2961], ["P", 0.6144, 0.125, 0.2961], ["P", 0.8856, 0.375, 0.2961], ["P", 0.6144, 0.625, 0.2961], ["P", 0.8856, 0.875, 0.2961], ["Ga", 0.0, 0.0, 0.2538], ["In", 0.25, 0.25, 0.2538], ["Ga", 0.0, 0.5, 0.2538], ["In", 0.25, 0.75, 0.2538], ["Ga", 0.5, 0.0, 0.2538], ["In", 0.75, 0.25, 0.2538], ["Ga", 0.5, 0.5, 0.2538], ["In", 0.75, 0.75, 0.2538], ["P", 0.1144, 0.375, 0.2115], ["P", 0.3856, 0.125, 0.2115], ["P", 0.1144, 0.875, 0.2115], ["P", 0.3856, 0.625, 0.2115], ["P", 0.6144, 0.375, 0.2115], ["P", 0.8856, 0.125, 0.2115], ["P", 0.6144, 0.875, 0.2115], ["P", 0.8856, 0.625, 0.2115], ["Ga", 0.0, 0.25, 0.1692], ["In", 0.25, 0.0, 0.1692], ["Ga", 0.0, 0.75, 0.1692], ["In", 0.25, 0.5, 0.1692], ["Ga", 0.5, 0.25, 0.1692], ["In", 0.75, 0.0, 0.1692], ["Ga", 0.5, 0.75, 0.1692], ["In", 0.75, 0.5, 0.1692], ["P", 0.1144, 0.125, 0.1269], ["P", 0.3856, 0.375, 0.1269], ["P", 0.1144, 0.625, 0.1269], ["P", 0.3856, 0.875, 0.1269], ["P", 0.6144, 0.125, 0.1269], ["P", 0.8856, 0.375, 0.1269], ["P", 0.6144, 0.625, 0.1269], ["P", 0.8856, 0.875, 0.1269], ["Ga", 0.0024, 0.9934, 0.0857], ["In", 0.2537, 0.2454, 0.0828], ["Ga", 0.9959, 0.5018, 0.0851], ["In", 0.2434, 0.7544, 0.0833], ["Ga", 0.4904, 0.0093, 0.0831], ["In", 0.7418, 0.2599, 0.0824], ["Ga", 0.4972, 0.5009, 0.0857], ["In", 0.7611, 0.7396, 0.0836], ["P", 0.1177, 0.3811, 0.0447], ["P", 0.3751, 0.121, 0.0353], ["P", 0.0957, 0.8627, 0.0381], ["P", 0.3812, 0.6215, 0.0434], ["P", 0.5884, 0.3752, 0.04], ["P", 0.8895, 0.1241, 0.0468], ["P", 0.615, 0.8768, 0.0454], ["P", 0.8636, 0.5891, 0.0409], ["Ga", 0.0008, 0.2513, 0.0063], ["In", 0.2211, 0.9974, 0.9949], ["Ga", 0.9984, 0.691, 0.003], ["In", 0.2563, 0.4931, 0.9979], ["Ga", 0.4525, 0.2926, 0.9869], ["In", 0.7567, 0.9967, 0.0075], ["Ga", 0.4932, 0.7562, 0.0068], ["In", 0.635, 0.5006, 0.9808], ["O", 0.6267, 0.777, 0.6321], ["O", 0.9201, 0.7288, 0.955], ["O", 0.9031, 0.5091, 0.4755], ["O", 0.1852, 0.7604, 0.5427], ["B", 0.1968, 0.0648, 0.6265], ["O", 0.4089, 0.8922, 0.7121], ["O", 0.3821, 0.8519, 0.981], ["O", 0.435, 0.2263, 0.7595], ["B", 0.876, 0.3773, 0.4769], ["Al", 0.3821, 0.4802, 0.5032], ["Al", 0.7893, 0.927, 0.5421], ["O", 0.0924, 0.4205, 0.7351], ["B", 0.092, 0.4429, 0.7777], ["O", 0.9066, 0.5419, 0.8826], ["Al", 0.0606, 0.5508, 0.7043], ["O", 0.2971, 0.1394, 0.4906], ["O", 0.9407, 0.8211, 0.8824], ["B", 0.5132, 0.8076, 0.6352], ["O", 0.3387, 0.5425, 0.6337], ["Al", 0.4319, 0.2533, 0.7085], ["Al", 0.5759, 0.7204, 0.9184], ["O", 0.6336, 0.6266, 0.7731], ["Al", 0.617, 0.3678, 0.5071], ["B", 0.4282, 0.6128, 0.6477], ["O", 0.9348, 0.2897, 0.7751], ["Al", 0.8922, 0.2012, 0.5377], ["Al", 0.7266, 0.3215, 0.7152], ["O", 0.1787, 0.4565, 0.6061], ["O", 0.2713, 0.5492, 0.9345], ["B", 0.5869, 0.145, 0.6689], ["O", 0.741, 0.3592, 0.4763], ["Al", 0.0618, 0.8385, 0.5308], ["B", 0.7565, 0.654, 0.7933], ["O", 0.7373, 0.1185, 0.956], ["B", 0.4004, 0.8854, 0.9419], ["Al", 0.443, 0.1276, 0.511], ["Al", 0.9571, 0.2194, 0.822], ["Al", 0.8437, 0.6272, 0.9213], ["O", 0.5177, 0.4152, 0.8177], ["Al", 0.1851, 0.2551, 0.9424], ["O", 0.5471, 0.1902, 0.9593], ["O", 0.1148, 0.861, 0.7168], ["B", 0.0347, 0.0712, 0.7375], ["O", 0.6712, 0.7359, 0.7146], ["B", 0.5938, 0.6999, 0.7413], ["Al", 0.3268, 0.4194, 0.5951], ["O", 0.4215, 0.7309, 0.6414], ["O", 0.1255, 0.6205, 0.9745], ["Al", 0.8185, 0.6933, 0.7039], ["O", 0.0708, 0.0568, 0.7771], ["O", 0.4747, 0.4372, 0.955], ["O", 0.2618, 0.4248, 0.4722], ["O", 0.1128, 0.9936, 0.5266], ["O", 0.7772, 0.256, 0.567], ["O", 0.7494, 0.9602, 0.8646], ["O", 0.888, 0.3517, 0.9128], ["O", 0.3053, 0.9623, 0.9297], ["B", 0.7587, 0.3629, 0.5813], ["O", 0.014, 0.1481, 0.5625], ["B", 0.6832, 0.6722, 0.626], ["Al", 0.8171, 0.4797, 0.6598], ["B", 0.5585, 0.4663, 0.6848], ["O", 0.8937, 0.3456, 0.9836], ["Al", 0.3893, 0.9833, 0.6724], ["B", 0.6849, 0.5583, 0.5587], ["O", 0.8697, 0.3341, 0.6953], ["O", 0.6585, 0.9297, 0.5697], ["O", 0.2924, 0.3153, 0.9725], ["B", 0.9014, 0.4225, 0.881], ["O", 0.8252, 0.0699, 0.517], ["O", 0.8633, 0.1024, 0.8983], ["Al", 0.2035, 0.0142, 0.4842], ["O", 0.4982, 0.0091, 0.4804], ["O", 0.3613, 0.4179, 0.8679], ["B", 0.1542, 0.1232, 0.7956], ["Al", 0.4076, 0.5035, 0.9116], ["O", 0.4915, 0.852, 0.9197], ["O", 0.8626, 0.9644, 0.9527], ["O", 0.2717, 0.873, 0.4744], ["Al", 0.5514, 0.9143, 0.5239], ["O", 0.5903, 0.6807, 0.9705], ["O", 0.1259, 0.6752, 0.9038], ["O", 0.4768, 0.0437, 0.5541], ["O", 0.6955, 0.8991, 0.498], ["O", 0.2787, 0.7363, 0.7333], ["O", 0.7644, 0.5334, 0.8137], ["O", 0.1076, 0.9174, 0.9405], ["O", 0.9088, 0.3591, 0.844], ["B", 0.8222, 0.0534, 0.862], ["Al", 0.9638, 0.8615, 0.9325], ["O", 0.9918, 0.5088, 0.788], ["B", 0.3565, 0.2056, 0.7869], ["B", 0.2866, 0.2498, 0.6464], ["O", 0.7291, 0.7262, 0.9031], ["O", 0.89, 0.9399, 0.4476], ["Al", 0.9894, 0.6651, 0.7812], ["O", 0.3555, 0.2723, 0.8233], ["Al", 0.7656, 0.0147, 0.4726], ["B", 0.1986, 0.9201, 0.9125], ["O", 0.526, 0.5647, 0.6636], ["O", 0.4754, 0.7142, 0.7424], ["O", 0.5019, 0.6091, 0.8958], ["Al", 0.3112, 0.7691, 0.515], ["B", 0.8315, 0.3798, 0.9494], ["O", 0.795, 0.5105, 0.9512], ["B", 0.6603, 0.2182, 0.9534], ["O", 0.0637, 0.1693, 0.7178], ["O", 0.8046, 0.4185, 0.6126], ["B", 0.2096, 0.5302, 0.6353], ["O", 0.17, 0.4091, 0.8046], ["O", 0.6837, 0.0985, 0.4393], ["O", 0.6395, 0.2085, 0.6983], ["O", 0.8483, 0.7437, 0.4636], ["O", 0.5216, 0.2539, 0.5083], ["Al", 0.7864, 0.6083, 0.4809], ["O", 0.6794, 0.4439, 0.685], ["O", 0.2681, 0.1237, 0.7836], ["O", 0.6765, 0.609, 0.4421], ["O", 0.6742, 0.432, 0.5551], ["O", 0.0875, 0.6651, 0.7391], ["Al", 0.9901, 0.2966, 0.7252], ["O", 0.7221, 0.3775, 0.7648], ["O", 0.1036, 0.1611, 0.9722], ["O", 0.2934, 0.2626, 0.6862], ["O", 0.4841, 0.9261, 0.6321], ["O", 0.0416, 0.8195, 0.4765], ["O", 0.3713, 0.2985, 0.6213], ["O", 0.7702, 0.6366, 0.6508], ["B", 0.9298, 0.8311, 0.4648], ["B", 0.9934, 0.8816, 0.7103], ["B", 0.1708, 0.6198, 0.935], ["O", 0.135, 0.5847, 0.4457], ["O", 0.7058, 0.3266, 0.9494], ["O", 0.3921, 0.4581, 0.552], ["O", 0.489, 0.398, 0.7064], ["Al", 0.2129, 0.3218, 0.8467], ["Al", 0.6303, 0.4787, 0.7917], ["O", 0.6511, 0.6066, 0.5934], ["B", 0.2236, 0.5402, 0.4679], ["O", 0.9209, 0.802, 0.6952], ["O", 0.1684, 0.2959, 0.895], ["B", 0.8233, 0.0644, 0.9334], ["O", 0.2004, 0.185, 0.6268], ["O", 0.6234, 0.1214, 0.6318], ["O", 0.4695, 0.1167, 0.6811], ["O", 0.2525, 0.9975, 0.6536], ["O", 0.5186, 0.4714, 0.4795], ["O", 0.4552, 0.7962, 0.5268], ["B", 0.4229, 0.3753, 0.8357], ["O", 0.7572, 0.7468, 0.8192], ["O", 0.304, 0.6172, 0.4878], ["B", 0.0877, 0.0588, 0.5626], ["O", 0.8451, 0.668, 0.7613], ["O", 0.1854, 0.8873, 0.8749], ["B", 0.3886, 0.7872, 0.7282], ["O", 0.125, 0.0801, 0.444], ["O", 0.9583, 0.9911, 0.7216], ["O", 0.9323, 0.3113, 0.5053], ["O", 0.7239, 0.6165, 0.5271], ["B", 0.1641, 0.7599, 0.7288], ["Al", 0.8594, 0.4199, 0.7957], ["Al", 0.5649, 0.0218, 0.5975], ["O", 0.9175, 0.8501, 0.5465], ["O", 0.1513, 0.5775, 0.6654], ["Al", 0.0852, 0.7716, 0.8647], ["O", 0.911, 0.5559, 0.6945], ["O", 0.9127, 0.3466, 0.4352], ["O", 0.1406, 0.0102, 0.595], ["Al", 0.7897, 0.814, 0.8626], ["O", 0.1152, 0.1964, 0.8264], ["O", 0.8621, 0.1054, 0.8289], ["O", 0.0611, 0.7382, 0.8167]]}, "definitions": "The barrier for holes is the channel's valence edge less the insulator's, and that for electrons is the insulator's conduction edge less the channel's. By our own rule, the glass's valence edge passes over one filled level for every 20 anions, which in oxides usually puts it 0.2 to 0.7 eV under the highest, and with nitrogen can put it further. Its conduction edge passes over up to as many empty levels that are spread over fewer than ten atoms.", "run_times": ["r²SCAN and HSE06 on the channel's crystal in our DFT code (8 atoms): 85 s on 16 vCPUs (Intel Xeon).", "melt, quench and vibrations of the glass with PET-MAD, 6 runs (130 atoms): 977 to 2,703 s each on 4 vCPUs (AMD EPYC, Intel Xeon).", "r²SCAN relaxation of the glass in our DFT code, 6 runs (130 atoms): 220 to 573 s each on 16 vCPUs (AMD EPYC, Intel Xeon).", "levels of the glass in our DFT code, once with HSE06 and twice with dielectric-dependent PBE0, 6 runs (130 atoms): 246 to 554 s each on 16 vCPUs (AMD EPYC, Intel Xeon).", "melt and quench of the insulator on the channel with PET-MAD, 10 runs (260 atoms): 550 to 1,714 s each on 16 vCPUs (AMD EPYC, Intel Xeon).", "r²SCAN relaxation of the stack in our DFT code, 10 runs (260 atoms): 220 to 495 s each on 16 vCPUs (AMD EPYC, Intel Xeon)."]}